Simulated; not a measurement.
{"formula": "Sc7NCl12", "space_group": "R-3", "property": "plasma frequency and Fermi velocity", "method": {"name": "r²SCAN", "program": "The DFT code and BoltzTraP2 26.3.1", "known_error": "In our tests on 28 metals, its plasma frequencies missed the measured ones by 13% in the median and were mostly too high, most of all in the magnets Fe and FeSn, at 1.7 and 2.6 times the measured."}, "notes": ["BoltzTraP2 interpolated the bands from 690 irreducible k-points. The sums over the Fermi surface are at 300 K, without spin–orbit coupling. The plasma frequency is Drude's, unscreened. All electrons are taken to have one mean free path λ, which isn't calculated. Correlations that make electrons heavier are left out.", "These are the figures of the magnetic order that is given, and can change much with that order.", "The remaining notes are on the crystal's structure and ground state.", "Without a U, r²SCAN can turn an insulating oxide or halide with moments into a metal.", "r²SCAN can give a metal moments that are too large, or that the real one lacks, and can choose the wrong order."], "caution": "Some of these results are doubtful; see the notes after them.", "structure": {"cell": {"a": 12.966, "c": 8.782}, "sites": [["Sc", "3a", 0, 0, 0], ["Sc", "18f", 0.0432, 0.1581, 0.3574], ["N", "3b", 0, 0, 0.5], ["Cl", "18f", 0.0242, 0.5859, 0.1625], ["Cl", "18f", 0.0499, 0.1786, 0.8313]], "relaxed_in": "r²SCAN", "starting_structure": "a calculated one from the Materials Project"}, "values": {"plasma_frequency_eV": 0.5, "rms_fermi_velocity_1e5_m_per_s": 1.31, "resistivity_times_mean_free_path_1e-16_ohm_m2": 292, "lowest_plasma_frequency_eV": 0.37, "highest_plasma_frequency_eV": 0.69, "resistivity_times_mean_free_path_along_best_axis_1e-16_ohm_m2": 170, "resistivity_times_mean_free_path_along_worst_axis_1e-16_ohm_m2": 455, "spin_polarisation_of_current_percent": 86}, "ground_state": {"method": "r²SCAN", "program": "dft", "energy_above_hull_meV_per_atom": 0, "magnetic_order": "ferrimagnetic"}, "notes_on_the_results": {"notes": ["The plasma frequency is 0.37 eV in the ab plane and 0.69 along c, with a root mean square of 0.50.", "The resistivity times λ is 455 × 10⁻¹⁶ Ω m² in the ab plane and 170 along c, with a harmonic mean of 292.", "The mean plasma frequency is 0.48 eV for the spin of the positive moments and 0.13 eV for the spin of the negative moments, which add in squares. In these sums the two spins have 0.10 and 0.02 states per eV and atom, with root-mean-square velocities of 1.36 and 0.95 × 10⁵ m/s. With one relaxation time, the current's spin polarisation is 86%, in favour of the spin of the positive moments.", "In this method it has few carriers, whose number rests on a slight overlap of the bands, so these figures are only rough."]}, "run_times": {"this_property": ["r²SCAN single point with band energies, 7 runs (20 atoms, 6×6×6 k-mesh, spin-polarised): from 31 s (bands at 40 k-points) to 2.4 min (bands at 690 k-points) on 16 vCPUs (AMD EPYC), summing to 8.6 min.", "BoltzTraP2, band interpolation and Boltzmann transport, 4 runs (20 atoms): from 2 s (10 bands, 239 irreducible k-points) to 5 s (10 bands, 690 irreducible k-points) on 4 vCPUs (Intel Xeon), summing to 13 s.", "Together these used 2.3 vCPU-hours."]}}